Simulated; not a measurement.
{"formula": "Cs3CrCl7", "space_group": "P2_1/c", "property": "band gap", "method": {"name": "HSE06, without phonons or spin–orbit coupling", "program": "dft", "known_error": "In our tests on 44 magnetic insulators of 3d metals, HSE06 missed the measured gap, mostly an edge of absorption, by 0.7 eV on average, and was usually too wide."}, "notes": ["The least direct gap is taken within one spin.", "HSE06 can hold up moments and open a false gap in a compound that is really a metal, as many with one d electron or a mixed valence are.", "Coordinates of k are in the reciprocal axes of the conventional cell.", "The remaining notes are on the crystal's structure and ground state.", "r²SCAN+U+rVV10 can choose the wrong magnetic order, or give one to a crystal that really has none.", "With a U, an order of the d orbitals can distort a crystal far more than it really does."], "caution": "The crystal's structure or ground state is in some doubt; see the notes after the results.", "values": {"band_gap_eV": 0.81, "gap_type": "indirect, but nearly direct", "valence_top_at": "Γ", "conduction_bottom_at": "zone-boundary point k = (0.5, 0, 0)", "least_direct_gap_eV": 0.84, "least_direct_gap_at": "Γ", "sizes_of_the_largest_moments_within_atomic_spheres_μB": {"Cr": 2.04}}, "structure": {"cell": {"a": 7.116, "b": 10.45, "c": 9.062, "beta": 90.16}, "sites": [["Cs", "2a", 0, 0, 0], ["Cs", "4e", 0.4991, 0.1855, 0.6664], ["Cr", "2c", 0, 0, 0.5], ["Cl", "2b", 0.5, 0, 0], ["Cl", "4e", 0.0002, 0.6759, 0.8487], ["Cl", "4e", 0.2295, 0.593, 0.1461], ["Cl", "4e", 0.2314, 0.0926, 0.3552]], "relaxed_in": "r²SCAN+U+rVV10 (U = 1 eV on Cr)", "starting_structure": "a calculated one from the Alexandria database"}, "ground_state": {"method": "r²SCAN+U+rVV10", "program": "dft", "energy_above_hull_meV_per_atom": 71, "band_gap_eV": 0.0, "magnetic_order": "ferromagnetic"}, "notes_on_the_results": {"notes": ["Both edges belong to the majority spin.", "The structure was relaxed as a metal's, since r²SCAN+U+rVV10 leaves it no gap.", "The remaining notes are on the crystal's structure and ground state.", "The crystal's structure is within 0.1 Å of space group Pbam.", "The crystal's relaxation began in space group P4/mbm with 22 atoms in the primitive cell, and didn't keep that symmetry.", "The ground state's Fermi level lies about 0.2 eV below a gap of about 2.4 eV, with 2 holes between them for every 22 atoms.", "The crystal comes out as a metal with its U, which suits insulators: a U favours moments, and an order of charges or orbitals that would open a gap can be missed."]}, "run_times": {"this_property": ["HSE06 single point with band energies, 3 runs (22 atoms, 24 k-points, spin-polarised): from 2.5 min (bands at 5 k-points) to 3.5 min (bands at 6 k-points) on 32 vCPUs (Intel Xeon), summing to 8.5 min.", "PBEsol+U single point, 6 runs (22 atoms, 4 k-points, spin-polarised): 16 to 43 s each on 4 vCPUs (Intel Xeon), summing to 2.2 min.", "PBEsol+U search for the lowest filling of the orbitals (22 atoms, 4 k-points, spin-polarised, light settings): 74 s on 4 vCPUs (Intel Xeon).", "Together these used 4.8 vCPU-hours."]}}